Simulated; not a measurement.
{"formula": "KTl2PrI6", "space_group": "R3", "property": "refractive index and optical absorption", "method": {"name": "r²SCAN+rVV10 by independent particles, moved to HSE06's gap, without excitons, local fields, phonons or spin–orbit coupling", "program": "our DFT code", "known_error": "We have no test with 4f electrons held in the core, and in our tests on 54 other crystals with direct gaps over 1.2 eV, it missed the refractive index measured below the gap by 3% on average."}, "notes": ["If p, d or f levels of Tl and I form a band edge, spin–orbit coupling mixes them, which can shrink the spread between polarisations. The 4f electrons of Pr are held in the core, so every transition from or to them is missing, and the real crystal can absorb light below these onsets.", "The onsets share the error of HSE06's gap. In our tests on ten halides of Tl or Pb, HSE06 without spin–orbit coupling missed the measured gap by 0.3 eV on average, either way.", "In our tests on five halides of Tl or Pb, HSE06's gap with the coupling was 0.4 to 1.0 eV narrower than the measured one.", "The remaining notes are on the crystal's structure and ground state.", "Pr is calculated as trivalent, with its 4f electrons held in the core, so their moment and levels are left out. Its PAW file is pslibrary's, regenerated with an added f projector that was set by agreement with VASP.", "The gap in r²SCAN+rVV10 is usually too narrow, but the 4f levels that are left out, above all Pr's and Tb's, can really lie inside a wide gap, and make the real one narrower still.", "With spin–orbit coupling a gap in r²SCAN+rVV10 is usually too narrow, so it needn't be nearer the real one than the gap without.", "The ground state's values with spin–orbit coupling are our DFT code's without it, plus the changes that VASP finds in r²SCAN, since our DFT code can't add it with our PAW files that hold 4f electrons in the core."], "caution": "Some of these results are doubtful; see the notes after them.", "values": {"refractive_index_at_long_wavelengths": 2.05, "electronic_permittivity": 4.18, "refractive_index_at_589_nm": 2.15, "refractive_index_at_589_nm_by_polarisation": {"across c": 2.16, "along c": 2.11}, "birefringence_at_long_wavelengths": 0.038, "birefringence_at_589_nm": 0.049, "abbe_number": 14, "onset_of_direct_absorption_at_1_per_μm_eV": 3.75, "onset_above_band_gap_eV": 0.08, "onset_of_direct_absorption_at_10_per_μm_eV": 3.91, "direct_absorption_at_589_nm_per_μm": 0, "efficiency_of_an_ideal_solar_cell_0.5_μm_thick_by_direct_absorption_percent": 0.4}, "structure": {"cell": {"a": 8.661, "c": 21.521}, "sites": [["K", "3a", 0, 0, 0], ["Tl", "3a", 0, 0, 0.2031], ["Tl", "3a", 0, 0, 0.7194], ["Pr", "3a", 0, 0, 0.5124], ["I", "9b", -0.0002, 0.7148, 0.6038], ["I", "9b", 0.0555, 0.3415, 0.1007]], "relaxed_in": "r²SCAN+rVV10", "starting_structure": "a calculated one from the Alexandria database"}, "ground_state": {"method": "r²SCAN+rVV10", "program": "our DFT code", "energy_above_hull_meV_per_atom": 69, "magnetic_order_without_4f_moments": "none"}, "notes_on_the_results": {"notes": ["Every transition is moved up by 0.47 eV, which makes the least direct gap 3.73 eV, as in HSE06. The band gap in HSE06 is 3.66 eV, and without phonons nothing is absorbed between the two.", "The transition across r²SCAN+rVV10's least direct gap, at Γ, is allowed: its Kane energy 2|p|²/m is 1.14 eV, as a mean over polarisations (1.7 across c and 0.00 along c). That is summed over the 2 transitions within about 0.03 eV of the lowest.", "Some polarisation reaches 1 per μm at 3.73 eV, and at 3.87 eV all of them do, a spread of 0.14 eV. By axis, it is first reached at 3.73 eV across c and 3.87 eV along c.", "Up to 11 eV, the mean ε₂, smoothed by 0.1 eV, has 5 peaks, of which the lowest in energy and the most prominent are 3.5 at 4.1 eV, 5.8 at 4.8 eV, 6.5 at 5.4 eV and 6.5 at 6.2 eV.", "Spin–orbit coupling, which is left out, narrows the least direct gap by an estimated 0.18 eV, and may move the onsets by as much.", "The remaining notes are on the crystal's structure and ground state.", "The ground state's band edges weren't searched for again with spin–orbit coupling, so its gap with that may be too wide."]}, "run_times": {"this_property": ["Our DFT code, HSE06 single point with band energies (10 atoms, 16 k-points, bands at 2 k-points): 60 s on 16 vCPUs (Intel Xeon).", "Our DFT code, r²SCAN+rVV10 single point with independent-particle optics (10 atoms, 50 k-points, 156 bands, k·p interpolation between the k-points): 2.7 min on 4 vCPUs (Intel Xeon).", "Our DFT code, r²SCAN+rVV10 single point with independent-particle optics (10 atoms, 50 k-points, 1 k-point for the optics, 34 empty bands): 1.9 min on 4 vCPUs (Intel Xeon).", "Together these used 34 vCPU-minutes."]}}